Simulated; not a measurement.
{"material": "Ru(0001) on Ru-ended RuSi(111) (caesium chloride structure)", "family": "metal films on silicides and a germanide", "design": {"metal": "Ru(0001)", "substrate": "RuSi(111):Ru"}, "interface": "Ru(0001) on Ru-ended RuSi(111) (caesium chloride structure)", "metal_structure": "hcp", "model": "A clean film on a clean face, at 0 K. It is strained to a common cell with at least six of its atoms to a layer, and never to a smaller one or a multiple of that, even where the two lattices match, so it usually meets the face at many different sites. The work of adhesion is the work to part them, or twice the metal's surface energy if that is less. The contact angle follows from it by the Young–Dupré equation.", "method": "r²SCAN+rVV10 with PAW at 450 eV, in the DFT code. The learned potential PET-MAD searched for the face's reconstruction and the film's placing, and DFT relaxed the lowest that it found, with the ceramic's lower half held and the film's outer layers rigid. There is no dipole correction. Each material's crystal and surface energy, and an insulator's band edges, were calculated once beforehand, and aren't among this design's timed runs.", "check_against_measurements": {"summary": "No measurement of wetting was found for these crystals, so the values are unchecked. On insulating oxides and halides, the same method's changes were 0.73 J/m² off, against 0.84 for predicting none.", "properties": {}}, "warnings": ["This face's ending names its highest atoms, or an ionic crystal's highest cation, which needn't make up its whole outer plane."], "work_of_adhesion_J_per_m2": 4.23, "work_to_part_J_per_m2": 4.23, "work_to_part_before_sides_relax_J_per_m2": 5.34, "work_to_part_by_PET_MAD_J_per_m2": 3.51, "given_back_as_sides_relax_J_per_m2": {"film": 0.54, "ceramic": 0.57}, "contact_angle_degrees": 72, "metal_surface_energy_J_per_m2": 3.24, "ceramic_surface_energy_mean_of_both_faces_J_per_m2": 2.55, "first_layer_above_highest_ceramic_atom_angstrom": 2.06, "first_layer_to_nearest_ceramic_atom": {"Ru–Ru": {"least_angstrom": 2.52, "mean_angstrom": 2.63, "film_atoms": 7, "film_atoms_near_the_least": 6, "near_means_within_angstrom": 0.35}, "Ru–Si": {"least_angstrom": 2.5, "mean_angstrom": 2.67, "film_atoms": 7, "film_atoms_near_the_least": 6, "near_means_within_angstrom": 0.35}}, "in_the_top_angstrom_of_a_cell_of_the_bare_face": "1 Ru and 1 Si", "area_angstrom2": 43.9, "film_principal_strains": [-0.0012, -0.0012], "angle_as_laid_between_film_shortest_in_plane_bond_and_face_shortest_repeat_degrees": 10.9, "k_mesh": [4, 4, 1], "crystals": ["RuSi is indexed in Pm-3m, with a = 2.908 Å, as DFT relaxed it. It started from the Materials Project's entry mp-381, which PET-MAD relaxed first."], "structure_relaxed_by_PET_MAD": {"cell_angstrom": [[-6.169, -3.562, 0.0], [0.0, -7.123, 0.0], [0.0, 0.0, 26.852]], "elements": ["Ru", "Ru", "Ru", "Si", "Si", "Si", "Ru", "Ru", "Ru", "Si", "Si", "Si", "Ru", "Ru", "Ru", "Si", "Si", "Si", "Ru", "Ru", "Ru", "Si", "Si", "Si", "Ru", "Ru", "Ru", "Si", "Si", "Si", "Ru", "Ru", "Ru", "Ru", "Ru", "Ru", "Ru", "Ru", "Ru", "Ru", "Ru", "Ru", "Ru", "Ru", "Ru", "Ru", "Ru", "Ru", "Ru", "Ru", "Ru", "Ru", "Ru", "Ru", "Ru", "Ru", "Ru", "Ru"], "positions_angstrom": [[-0.032, -2.648, 12.829], [-4.33, -2.211, 12.828], [-1.803, -5.834, 12.828], [-3.878, -6.941, 12.616], [-2.328, -3.451, 12.615], [0.042, -7.419, 12.607], [-2.057, -1.188, 11.383], [-0.001, -4.752, 11.084], [-4.112, -4.748, 11.269], [0.003, -2.383, 10.448], [-4.12, -9.497, 10.446], [-2.054, -5.929, 10.446], [-4.06, -7.115, 9.568], [-2.09, -3.52, 9.568], [-0.02, -0.051, 9.569], [-2.056, -1.187, 8.771], [0.0, -4.749, 8.771], [-4.113, -4.749, 8.771], [-6.169, -5.936, 7.965], [-4.113, -2.374, 7.965], [-2.056, -5.936, 7.965], [-4.112, -7.124, 7.002], [-2.056, -3.562, 7.002], [-6.169, -3.562, 7.002], [-2.056, -1.188, 6.351], [-6.169, -8.311, 6.351], [-4.112, -4.749, 6.351], [-6.169, -5.936, 5.5], [-4.112, -2.375, 5.5], [-2.056, -5.936, 5.5], [-5.56, -5.225, 15.075], [-7.385, -7.34, 14.909], [-6.402, -9.852, 14.908], [-9.138, -9.329, 15.08], [-8.222, -11.87, 14.335], [-10.885, -11.304, 14.908], [-9.97, -6.815, 15.077], [-6.789, -11.348, 17.044], [-8.484, -6.253, 17.044], [-7.621, -8.835, 17.078], [-10.279, -8.311, 17.152], [-9.394, -10.895, 17.046], [-5.892, -6.789, 17.078], [-11.154, -12.871, 17.078], [-5.578, -5.258, 19.224], [-7.341, -7.293, 19.224], [-6.46, -9.837, 19.224], [-9.103, -9.328, 19.224], [-8.222, -11.872, 19.224], [-10.866, -11.363, 19.224], [-9.985, -6.784, 19.224], [-6.753, -11.364, 21.352], [-8.516, -6.275, 21.352], [-7.635, -8.819, 21.352], [-10.278, -8.311, 21.352], [-9.397, -10.855, 21.352], [-5.872, -6.784, 21.352], [-11.16, -12.89, 21.352]]}, "structure_relaxed_by_DFT": {"cell_angstrom": [[-6.169, -3.562, 0.0], [0.0, -7.123, 0.0], [0.0, 0.0, 26.852]], "elements": ["Ru", "Ru", "Ru", "Si", "Si", "Si", "Ru", "Ru", "Ru", "Si", "Si", "Si", "Ru", "Ru", "Ru", "Si", "Si", "Si", "Ru", "Ru", "Ru", "Si", "Si", "Si", "Ru", "Ru", "Ru", "Si", "Si", "Si", "Ru", "Ru", "Ru", "Ru", "Ru", "Ru", "Ru", "Ru", "Ru", "Ru", "Ru", "Ru", "Ru", "Ru", "Ru", "Ru", "Ru", "Ru", "Ru", "Ru", "Ru", "Ru", "Ru", "Ru", "Ru", "Ru", "Ru", "Ru"], "positions_angstrom": [[-0.045, -2.659, 12.798], [-4.339, -2.197, 12.8], [-1.79, -5.829, 12.799], [-3.861, -6.923, 12.658], [-2.36, -3.442, 12.66], [0.048, -7.443, 12.66], [-2.056, -1.187, 11.386], [0.001, -4.75, 11.06], [-4.113, -4.75, 11.242], [-0.001, -2.377, 10.423], [-4.111, -9.497, 10.425], [-2.054, -5.938, 10.424], [-4.047, -7.119, 9.546], [-2.092, -3.508, 9.546], [-0.029, -0.06, 9.546], [-2.056, -1.187, 8.771], [0.0, -4.749, 8.771], [-4.113, -4.749, 8.771], [-6.169, -5.936, 7.965], [-4.113, -2.374, 7.965], [-2.056, -5.936, 7.965], [-4.112, -7.124, 7.002], [-2.056, -3.562, 7.002], [-6.169, -3.562, 7.002], [-2.056, -1.188, 6.351], [-6.169, -8.311, 6.351], [-4.112, -4.749, 6.351], [-6.169, -5.936, 5.5], [-4.112, -2.375, 5.5], [-2.056, -5.936, 5.5], [-5.554, -5.235, 15.021], [-7.387, -7.366, 14.857], [-6.38, -9.842, 14.856], [-9.14, -9.318, 15.021], [-8.221, -11.874, 14.401], [-10.908, -11.29, 14.858], [-9.981, -6.822, 15.02], [-6.785, -11.351, 16.989], [-8.492, -6.258, 16.987], [-7.626, -8.838, 17.027], [-10.282, -8.313, 17.093], [-9.398, -10.889, 16.989], [-5.895, -6.786, 17.027], [-11.154, -12.874, 17.024], [-5.583, -5.26, 19.132], [-7.346, -7.295, 19.132], [-6.464, -9.839, 19.132], [-9.108, -9.33, 19.132], [-8.227, -11.874, 19.132], [-10.871, -11.366, 19.132], [-9.99, -6.786, 19.132], [-6.758, -11.366, 21.26], [-8.521, -6.277, 21.26], [-7.64, -8.822, 21.26], [-10.283, -8.313, 21.26], [-9.402, -10.857, 21.26], [-5.877, -6.786, 21.26], [-11.165, -12.892, 21.26]]}, "run_times": ["search of a film's placings with PET-MAD (58 atoms): 43 s on 16 vCPUs (AMD EPYC).", "r²SCAN+rVV10 relaxation of a slab, 5 runs (28 to 58 atoms): 48 to 276 s each on 16 vCPUs (AMD EPYC)."]}